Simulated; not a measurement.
{"formula": "CoFe2Br8", "space_group": "C2/m", "property": "refractive index and optical absorption", "method": {"name": "r²SCAN+U+rVV10 by independent particles, moved to HSE06's gap, without excitons, local fields, phonons or spin–orbit coupling", "program": "dft", "known_error": "We have no test on magnets, and in our tests on 54 other crystals with direct gaps over 1.2 eV, it missed the refractive index measured below the gap by 3% on average."}, "notes": ["In a magnet one shift for all transitions is crude, and those within an ion's own shell, which colour many such crystals, are missing. Local fields would lower the index and the absorption most for light polarised perpendicular to its chains.", "The onsets share the error of HSE06's gap. In our tests on 44 magnetic insulators of 3d metals, HSE06 missed the measured gap, mostly an edge of absorption, by 0.7 eV on average, and was usually too wide.", "The remaining notes are on the crystal's structure and ground state.", "In our tests on five chlorides and bromides, the gap in r²SCAN with a U was up to 1.5 eV too narrow.", "r²SCAN+U+rVV10 can choose the wrong magnetic order, or give one to a crystal that really has none."], "caution": "The crystal's structure or ground state is in some doubt; see the notes after the results.", "values": {"refractive_index_at_long_wavelengths": 2.04, "electronic_permittivity": 4.18, "refractive_index_at_589_nm": 2.2, "refractive_index_at_589_nm_by_polarisation": {"along b": 2.04, "at 15° from c": 2.24, "at 17° from a": 2.31}, "birefringence_at_long_wavelengths": 0.18, "birefringence_at_589_nm": 0.274, "abbe_number": 6.4, "onset_of_direct_absorption_at_1_per_μm_eV": 2.89, "onset_above_band_gap_eV": 0.08, "onset_of_direct_absorption_at_10_per_μm_eV": 3.04, "direct_absorption_at_589_nm_per_μm": 0, "efficiency_of_an_ideal_solar_cell_0.5_μm_thick_by_direct_absorption_percent": 5.9}, "structure": {"cell": {"a": 13.23, "b": 7.845, "c": 6.278, "beta": 87.6}, "sites": [["Co", "2a", 0, 0, 0], ["Fe", "4i", 0.1728, 0, 0.3805], ["Br", "4i", 0.168, 0, 0.7578], ["Br", "4i", 0.3402, 0, 0.2697], ["Br", "8j", 0.0814, 0.2313, 0.2336]], "relaxed_in": "r²SCAN+U+rVV10 (U = 2.3 eV on Co and 2.5 eV on Fe)", "starting_structure": "a calculated one from the Open Quantum Materials Database"}, "ground_state": {"method": "r²SCAN+U+rVV10", "program": "dft", "energy_above_hull_meV_per_atom": 52, "magnetic_order": "antiferromagnetic"}, "notes_on_the_results": {"notes": ["Every transition is moved up by 0.77 eV, which makes the least direct gap 2.84 eV, as in HSE06. The band gap in HSE06 is 2.82 eV, and without phonons nothing is absorbed between the two.", "The transition across r²SCAN+U+rVV10's least direct gap is weak: its Kane energy 2|p|²/m is 0.04 eV, as a mean over polarisations. That is summed over the 2 transitions within about 0.03 eV of the lowest. No transition at that point up to 3.0 eV higher has a mean Kane energy of 1 eV.", "The polarisations' onsets lie close together: their spread, from where one reaches 1 per μm to where all do, is 0.04 eV.", "Up to 10 eV, the mean ε₂, smoothed by 0.1 eV, has peaks of 5.3 at 3.3 eV and 2.6 at 5.0 eV.", "Sunlight (AM1.5G) offers 3.0 mA/cm² above the band gap of 2.82 eV, of which a film 500 nm thick on a mirror, with no reflection at its front, absorbs 2.5. With only the radiative loss of a perfect absorber with that gap, a film's efficiency would be 5.9%.", "The remaining notes are on the crystal's structure and ground state.", "The crystal's relaxation moved far from the starting structure."]}, "run_times": {"this_property": ["HSE06 single point with band energies (22 atoms, 16 k-points, bands at 7 k-points, spin-polarised): 62 s on 32 vCPUs (Intel Xeon).", "r²SCAN+U+rVV10 single point with independent-particle optics (22 atoms, 60 k-points, 30-point k-mesh for the optics, 249 bands, k·p interpolation between the k-points, spin-polarised): 2.4 min on 16 vCPUs (Intel Xeon).", "r²SCAN+U+rVV10 single point with independent-particle optics (22 atoms, 60 k-points, 1 k-point for the optics, 71 empty bands, spin-polarised): 83 s on 16 vCPUs (Intel Xeon).", "Together these used 93 vCPU-minutes."]}}